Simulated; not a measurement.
{"formula": "Rh2PtZn3", "space_group": "P-3m1", "property": "orbital make-up of the electronic states", "method": {"name": "r²SCAN, with Löwdin's projections of the states", "program": "our DFT code", "known_error": "In our tests on 61 crystals, our DFT code and VASP agreed within 0.05 eV on a centre and 1 point on a share nine times in ten, but another choice of orbitals often changes a share by 10 to 60% of itself, and typically moves a centre by 0.1 eV, or by 0.3 for an early metal's d and 0.7 for a metal's p."}, "notes": ["Our DFT code projects the states on free atoms' orbitals, made orthogonal by Löwdin's method, and our own script averages over energy, so counts and shares are approximate.", "A shell's centre is the mean energy of the middle 80% of its filled states, over all its element's atoms, and its marks are the means around their 10% and 90% points. Its count includes its share of the bonds, so a formally empty shell has one too.", "In our tests against measurement (in arXiv:1505.05245 and arXiv:2007.11150), r²SCAN put the d states of Zn and Cd 1.6 to 3.2 eV too high.", "Energies are from the Fermi level, and states are counted down to −12 eV, or −17 for Zn 3d. A shell may have gaps between its marks, so its centre is a mean and needn't be a level. Weight in a distant band can pull a mark far out, and the centre too.", "Densities of states are of both spins, and are converged to about 5%, except beside narrow peaks and in dips. Those at the Fermi level are averaged over about 0.1 eV, so beside a steep edge they take in its tail.", "The rest of the states lies in shells that aren't named, such as most elements' outer s, or in no orbital, as between the atoms. Most metals' empty p shells aren't projected on, so their neighbours' counts and shares take in part of that weight.", "These states are calculated without spin–orbit coupling, which would split Pt 5d."], "structure": {"cell": {"a": 4.244, "c": 10.398}, "sites": [["Rh", "1a", 0, 0, 0], ["Rh", "1b", 0, 0, 0.5], ["Rh", "2d", "1/3", "2/3", 0.1673], ["Pt", "2d", "1/3", "2/3", 0.6672], ["Zn", "2c", 0, 0, 0.2473], ["Zn", "2d", "1/3", "2/3", 0.4167], ["Zn", "2d", "1/3", "2/3", 0.9193]], "relaxed_in": "r²SCAN", "starting_structure": "a calculated one from the Alexandria database"}, "values": {"filled_shells": {"Rh 4d": {"electrons_per_atom": 8.7, "centre_eV": -1.99, "lower_mark_eV": -4.9, "upper_mark_eV": -0.6}, "Pt 5d": {"electrons_per_atom": 9.3, "centre_eV": -3.27, "lower_mark_eV": -6.0, "upper_mark_eV": -1.2}, "Zn 3d": {"electrons_per_atom": 10.0, "centre_eV": -6.9, "lower_mark_eV": -7.3, "upper_mark_eV": -5.8}}, "states_at_the_fermi_level_per_eV_per_atom": 0.34, "mean_states_per_eV_per_atom_in_ranges_from_the_fermi_level": {"−1.5 to 0 eV": 1.07, "−0.3 to 0 eV": 0.37, "0 to 0.3 eV": 0.32, "0 to 1.5 eV": 0.25}, "shares_at_the_fermi_level_percent": {"Rh 4d": 60, "Pt 5d": 10, "Zn 3d": 2, "the rest": 27}, "states_at_the_fermi_level_per_eV_per_atom_of_its_element": {"Rh 4d": 0.62, "Pt 5d": 0.21, "Zn 3d": 0.015}}, "ground_state": {"method": "r²SCAN", "program": "our DFT code", "energy_above_hull_meV_per_atom": 0, "magnetic_order": "none"}, "notes_on_the_results": {"notes": ["Within 1.5 eV of the Fermi level the density of states, per eV and atom and averaged over about 0.1 eV, is highest (1.75) at −1.05 eV. It stays above half of that from −2.63 to −0.48 eV, which reaches beyond those 1.5 eV. Within 1.5 eV of the Fermi level it is lowest (0.12) at +0.75 eV."]}, "run_times": {"this_property": ["Our DFT code, r²SCAN single point with density of states (12 atoms, 400 k-points, 2,268-point k-mesh for the density of states): 20 s on 16 vCPUs (AMD EPYC)."]}}